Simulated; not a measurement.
{"formula": "FePd", "space_group": "P4/mmm", "property": "dilute substitutional solute", "of": {"solute": "Co"}, "method": {"name": "r²SCAN supercell, relaxed in a fixed cell and corrected for its strain", "program": "dft", "known_error": "In pure non-magnetic metals, plain r²SCAN missed 22 measured heats of solution by 0.13 eV on average and up to 0.5, 32 changes of volume by 0.6 Å³ and up to 3.8, with transition metals' the worst, and 18 bindings with a vacancy by 0.07 eV and up to 0.2, and all three heats at saturation were 0.3 to 0.7 eV too high; no compound was checked; no magnet was checked in this functional."}, "notes": ["One atom of Co took the place of one of Fe or Pd in a ferromagnetic supercell of 64 atoms that repeats every 10.7 Å, and the atoms were relaxed in the fixed cell. Each of two unlike sites was calculated.", "No site between the atoms was calculated. Each relaxation kept its starting symmetry, so a lower form with less would have been missed. Zero-point motion and the entropy of vibrations are left out.", "The remaining notes are on the crystal's structure and ground state.", "r²SCAN puts the magnetic metals Cr, Fe and Co too low in energy beside many of their compounds, so one that has been made can seem unstable, most of all where that element is among its competing phases.", "r²SCAN can give a metal moments that are too large, or that the real one lacks, and can choose the wrong order."], "structure": {"cell": {"a": 2.706, "c": 3.738}, "sites": [["Fe", "1a", 0, 0, 0], ["Pd", "1d", 0.5, 0.5, 0.5]], "relaxed_in": "r²SCAN", "starting_structure": "a calculated one from the Materials Project"}, "values": {"replaces": "Fe", "heat_of_solution_from_its_element_eV": 0.16, "chemical_potential_of_the_replaced_atom_for_that_heat_from_its_element_eV": -0.02, "heat_of_solution_at_saturation_eV": 0.65, "change_of_volume_Å3_per_solute_atom": -0.7, "solute_moment_μB": 2.1}, "ground_state": {"method": "r²SCAN", "program": "dft", "energy_above_hull_meV_per_atom": 7, "magnetic_order": "ferromagnetic"}, "notes_on_the_results": {"notes": ["Its heat of solution on Fe is 0.16 eV, counted from ferromagnetic fcc Co (space group Fm-3m, lower in r²SCAN than its usual form). That is for the growth of the host that favours the solute most, with a chemical potential, counted from the element at 0 K, of −0.02 eV for Fe, in equilibrium with solid FePd₂ from Alexandria. It would be 0.19 eV on Pd, in the growth that favours each. At saturation the heat on Fe is 0.65 eV, with chemical potentials, counted from the elements at 0 K, of −0.48 eV for Co and −0.02 eV for Fe, in equilibrium with solid FePd₂ from Alexandria and solid Fe₄Co from Alexandria. The higher that is, the less dissolves. r²SCAN puts the magnetic metal Co too low in energy beside many of its compounds, so a heat that is counted from it may be some tenths of an eV too high, above all where the solute loses its moment.", "Relaxing moves the nearest atoms: 8 Pd by under 0.01 Å on average; 4 Fe by 0.07 Å inwards on average. By the cell's stress and the host's bulk modulus, each atom of Co would shrink the crystal by 0.7 Å³, or 5% of a mean atom's volume. The Co has a moment of 2.14 μB, along the host's. It changes the crystal's net moment by −0.73 μB."]}, "run_times": {"this_property": ["Choice of a supercell: 4 s on 16 vCPUs (AMD EPYC).", "r²SCAN single point, 3 runs (2 atoms, 6,144 k-points, spin-polarised): 15 to 19 s each on 4 vCPUs (AMD EPYC), summing to 51 s.", "r²SCAN single point, 6 runs (64 atoms, spin-polarised): from 34 s (16 k-points) to 3.9 min (192 k-points) on 16 vCPUs (AMD EPYC), summing to 9.7 min.", "r²SCAN relaxation in a fixed cell, 4 runs (64 atoms, 16 k-points, spin-polarised): from 72 s (4 steps) to 99 s (6 steps) on 16 vCPUs, summing to 5.5 min.", "Together these used 4.1 vCPU-hours.", "Its runs, timed or not, include those on the perfect crystal, but not any shared ones behind its elements' energies and its competing phases."]}}